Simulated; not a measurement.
{"formula": "Ni4PdAlP", "space_group": "P4/mmm", "property": "electric field gradients and quadrupole couplings", "method": {"name": "r²SCAN", "program": "our DFT code", "known_error": "In our tests on 74 crystals, 83 quadrupole couplings of various elements lay typically 10% from the measured ones, and within 25% four times in five, though small ones can be far off."}, "notes": ["The gradients are for atoms at rest. Vzz is the tensor's principal value of largest size. A coupling is the size of eQVzz/h, for the isotope's tabulated quadrupole moment Q (Stone, IAEA, INDC(NDS)-0833, 2021).", "The gradient at Ni is less sure than the known error says. In our repeats of gradients over 0.3 × 10²¹ V/m² that passed our other checks, our DFT code's and VASP's sizes differed by over a quarter at 17 of 48 sites of Ni and 12 of 44 of Ir, against 4% of all others."], "caution": "Some of these results are doubtful; see the notes after them.", "structure": {"cell": {"a": 3.617, "c": 6.359}, "sites": [["Ni", "4i", 0, 0.5, 0.298], ["Pd", "1a", 0, 0, 0], ["Al", "1c", 0.5, 0.5, 0], ["P", "1b", 0, 0, 0.5]], "relaxed_in": "r²SCAN", "starting_structure": "a calculated one from the Open Quantum Materials Database"}, "values": {"sites": {"Ni": {"Vzz_1e21_V_per_m2": -0.23, "asymmetry": 0.78, "isotope": "61Ni", "quadrupole_coupling_size_MHz": 0.909, "highest_NQR_line_MHz": 0.498}, "Pd": {"Vzz_1e21_V_per_m2": null}, "Al": {"Vzz_1e21_V_per_m2": 0.16, "asymmetry": 0.0, "Vzz_axis": "along c", "isotope": "27Al", "quadrupole_coupling_size_MHz": 0.555, "highest_NQR_line_MHz": 0.166}, "P": {"Vzz_1e21_V_per_m2": 1.33, "asymmetry": 0.0}}}, "ground_state": {"method": "r²SCAN", "program": "our DFT code", "energy_above_hull_meV_per_atom": 0, "magnetic_order": "none"}, "notes_on_the_results": {"notes": ["In 10²¹ V/m², Vzz comes out as −5.18 (asymmetry 0.00) at Pd. That isn't given as a value, since it's what is left of large parts that cancel, on which our codes have disagreed.", "By Löwdin's projections, Al's p orbital along the axis of Vzz holds 0.86 electrons, and the two across it 0.79 each on average. These counts move charge from anions to cations, so they compare only between sites with like neighbours, and to about 0.03 electron. In our tests an imbalance of under 0.2 electron followed the gradient poorly.", "At Ni and P, a coarser mesh of k-points may change the gradient by up to a quarter, or by 0.04 × 10²¹ V/m² where it is small."]}, "run_times": {"this_property": ["Our DFT code, r²SCAN single point with electric field gradients (7 atoms, 4,608 k-points): 14 s on 16 vCPUs (AMD EPYC).", "Our DFT code, r²SCAN single point with electric field gradients (7 atoms, 2,250 k-points): 26 s on 4 vCPUs (AMD EPYC).", "Our DFT code, r²SCAN single point (7 atoms, 1,000 k-points): 19 s on 4 vCPUs (AMD EPYC).", "Together these used 6.7 vCPU-minutes."]}}